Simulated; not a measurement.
{"formula": "Ba2GaSiP", "space_group": "P2_1/m", "property": "Bader charges", "method": {"name": "r²SCAN+rVV10, with Bader's analysis of the density", "program": "our DFT code", "known_error": "In our tests on over 100 crystals, our DFT code's and VASP's mean charges of an element differed by 0.01 e in the median, and by about 0.3 e at most, in perchlorates, where our DFT code's match a calculation with all the electrons."}, "notes": ["A Bader charge is not an oxidation state: in a salt it's usually smaller, and in an alloy it also counts how the atoms share the space.", "Our own script averages the atoms' charges, and gives any maximum of the density on a bond between two like atoms of a non-metal or metalloid to those atoms."], "caution": "The crystal's structure or ground state is in some doubt; see the notes after the results.", "structure": {"cell": {"a": 7.799, "b": 4.313, "c": 9.863, "beta": 107.32}, "sites": [["Ba", "2e", 0.1968, 0.25, 0.4087], ["Ba", "2e", 0.2316, 0.25, 0.9568], ["Ga", "2e", 0.5155, 0.25, 0.7391], ["Si", "2e", 0.6541, 0.25, 0.2982], ["P", "2e", 0.8226, 0.25, 0.8246]], "relaxed_in": "r²SCAN+rVV10", "starting_structure": "a calculated one from the Alexandria database"}, "values": {"mean_charges_e": {"Ba": 1.3, "Ga": 0.03, "Si": -1.13, "P": -1.5}, "mean_basin_volumes_Å3": {"Ba": 30.3, "Ga": 22.9, "Si": 40.9, "P": 33.9}}, "ground_state": {"method": "r²SCAN+rVV10", "program": "our DFT code", "energy_above_hull_meV_per_atom": 96, "magnetic_order": "none"}, "notes_on_the_results": {"notes": ["The remaining notes are on the crystal's structure and ground state.", "In r²SCAN+rVV10, a gap as narrow as this crystal's is often half the real one, or less."]}, "run_times": {"this_property": ["Our DFT code, r²SCAN+rVV10 single point with Bader charges (10 atoms, 120 k-points): 15 s on 16 vCPUs (AMD EPYC)."]}}